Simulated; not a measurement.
{"formula": "Sr2CoIr2", "space_group": "Immm", "property": "magnetocrystalline anisotropy and orbital moments", "method": {"name": "r²SCAN with spin–orbit coupling, in the projected form, by second variation, summed by tetrahedra", "program": "dft", "known_error": "On 20 ferromagnetic metals in our tests, given their measured structures and orders, it had the measured easy direction for 16 and the anisotropy constant within a factor of two for 10, but another order can reverse its sign. r²SCAN has no unique form for spins that can tilt. On 60 random magnets with small cells, in the DFT code but with smearing, older PAW data and coarser k-meshes, the spin–orbit part in its multicollinear form, which we trust less, differed from the projected form's by a median of 21%, and had the other sign for 6. In the projected form, second variation came within 10% of self-consistent runs for 56 of the 58 of those that had both."}, "notes": ["With so heavy an element, second variation can be a third off a self-consistent result.", "The anisotropy is for 0 K, and includes the dipolar energy. We haven't tested the orbital moments against measurements.", "The remaining notes are on the crystal's structure and ground state.", "r²SCAN puts the magnetic metals Cr, Fe and Co too low in energy beside many of their compounds, so one that has been made can seem unstable, most of all where that element is among its competing phases.", "r²SCAN can give a metal moments that are too large, or that the real one lacks, and can choose the wrong order."], "structure": {"cell": {"a": 4.358, "b": 5.183, "c": 9.811}, "sites": [["Sr", "4i", 0, 0, 0.3053], ["Co", "2b", 0, 0.5, 0.5], ["Ir", "4g", 0, 0.2582, 0]], "relaxed_in": "r²SCAN", "starting_structure": "a calculated one from the Alexandria database"}, "values": {"anisotropy_constant_MJ_per_m3": 1.99, "anisotropy_energy_meV_per_magnetic_atom": 1.4, "easy_axis": "c", "hard_axis": "[−0.08 1 0]", "direction_is_clear_of_the_k_point_error": true, "orbital_moments_μB": {"spins along c": {"Co": 0.092}, "spins along [1 0.06 0]": {"Co": 0.069}}}, "ground_state": {"method": "r²SCAN", "program": "dft", "energy_above_hull_meV_per_atom": 77, "magnetic_order": "antiferromagnetic"}, "notes_on_the_results": {"notes": ["In the calculated order, spins are opposed in all of the Co–Co pairs at 4.36 Å and in all at 5.18 Å. The real crystal's pattern can be another.", "Spin–orbit coupling is added to the collinear state by second variation. In r²SCAN the spin moments within atomic spheres are Co ±1.95 μB.", "The easiest direction is c. Spins along [1 0.06 0] cost 1.37 meV per magnetic atom more, and along [−0.08 1 0], the hardest, 2.28. The barrier between the first two is K = 1.99 MJ/m³, to within about 0.08 from the k-points and how they are summed. The order has less symmetry than the crystal, and this is for the domain whose spins are reversed by the shortest step along [1 −1 1] and kept by that along [111].", "In meV per magnetic atom, the energy along [1 0.06 0] less that along c is made of +1.29 from spin–orbit coupling in second variation with smearing, +0.08 from removing the smearing and +0.01 from the dipolar fields between the atoms (without a sample's shape). Half the change in each element's spin–orbit energy is Sr +0.00, Co +0.07, Ir +0.96. That splits what two elements cause together equally between them, and would add up to the first part if second order were exact.", "Orbital moments are means over a site's atoms, projected on orthogonalised (Löwdin) atomic orbitals, in second variation, and positive where parallel to the atom's spin.", "The dipolar part is summed over the spin density of the run without spin–orbit coupling. It leaves out each atom's field on itself, taking an atom to be all the points that lie nearest to it.", "In its projected form, r²SCAN sees the spin density only along the direction that is being tested, so a tilt of the spins away from that direction has no exchange field.", "The finest k-mesh has 1,536 points. The directions' energies are summed on it by tetrahedra, which have no smearing but converge more slowly with the k-mesh. The density, the spin and orbital moments and the elements' shares have a Gaussian smearing of 0.1 eV. The PAW data and the cutoff, of 627 eV, are the defaults of the DFT code."]}, "run_times": {"this_property": ["r²SCAN single point (10 atoms, 192 k-points, spin-polarised): 26 s on 8 vCPUs (Intel Xeon).", "NumPy and SciPy, dipolar sum over the spin density: 5 s on 8 vCPUs (Intel Xeon).", "r²SCAN single point with force-theorem magnetic anisotropy, continued from the converged state (10 atoms, 192 k-points, 1,536-point k-mesh for the non-self-consistent bands, spin-polarised): 8.1 min on 8 vCPUs (Intel Xeon).", "Together these used 69 vCPU-minutes."]}}